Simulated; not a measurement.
{"formula": "YW2Si2C", "space_group": "P4/mmm", "property": "plasma frequency and Fermi velocity", "method": {"name": "r²SCAN", "program": "The DFT code and BoltzTraP2 26.3.1", "known_error": "In our tests on 28 metals, its plasma frequencies missed the measured ones by 13% in the median and were mostly too high, most of all in the magnets Fe and FeSn, at 1.7 and 2.6 times the measured."}, "notes": ["BoltzTraP2 interpolated the bands from 510 irreducible k-points. The sums over the Fermi surface are at 300 K, without spin–orbit coupling. The plasma frequency is Drude's, unscreened. All electrons are taken to have one mean free path λ, which isn't calculated. Correlations that make electrons heavier are left out."], "values": {"plasma_frequency_eV": 4.27, "rms_fermi_velocity_1e5_m_per_s": 5.41, "resistivity_times_mean_free_path_1e-16_ohm_m2": 15.1, "lowest_plasma_frequency_eV": 3.76, "highest_plasma_frequency_eV": 4.5, "resistivity_times_mean_free_path_along_best_axis_1e-16_ohm_m2": 13.9, "resistivity_times_mean_free_path_along_worst_axis_1e-16_ohm_m2": 18.6}, "structure": {"cell": {"a": 4.197, "c": 5.312}, "sites": [["Y", "1a", 0, 0, 0], ["W", "2e", 0, 0.5, 0.5], ["Si", "2h", 0.5, 0.5, 0.2192], ["C", "1b", 0, 0, 0.5]], "relaxed_in": "r²SCAN", "starting_structure": "a calculated one from the Alexandria database"}, "ground_state": {"method": "r²SCAN", "program": "dft", "energy_above_hull_meV_per_atom": 85, "magnetic_order": "none"}, "notes_on_the_results": {"notes": ["The plasma frequency is 4.50 eV in the ab plane and 3.76 along c, with a root mean square of 4.27. On their own k-mesh, these sums have 0.37 states per eV and atom at the Fermi level.", "The resistivity times λ is 13.9 × 10⁻¹⁶ Ω m² in the ab plane and 18.6 along c, with a harmonic mean of 15.1."]}, "run_times": {"this_property": ["r²SCAN single point with band energies, 4 runs (6 atoms, 490 k-points): from 10 s to 13 s (both of those: bands at 320 k-points) on 4 vCPUs (AMD EPYC), summing to 46 s.", "r²SCAN single point with band energies (6 atoms, 490 k-points, bands at 510 k-points): 7 s on 16 vCPUs (AMD EPYC).", "BoltzTraP2, band interpolation and Boltzmann transport, 3 runs (6 atoms, 5 bands): from 6 s (90 irreducible k-points) to 8 s (510 irreducible k-points) on 4 vCPUs (Intel Xeon), summing to 21 s.", "Together these used 6.3 vCPU-minutes."]}}